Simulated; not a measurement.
{"formula": "Li5SbO4", "space_group": "P2_1/m", "property": "Bader charges", "method": {"name": "r²SCAN, with Bader's analysis of the density", "program": "our DFT code", "known_error": "In our tests on over 100 crystals, our DFT code's and VASP's mean charges of an element differed by 0.01 e in the median, and by about 0.3 e at most, in perchlorates, where our DFT code's match a calculation with all the electrons."}, "notes": ["Sites are numbered by element in the order of the structure's list, and are given only where an element's atoms differ by 0.05 e or more.", "A Bader charge is not an oxidation state: in a salt it's usually smaller, and in an alloy it also counts how the atoms share the space.", "Our own script averages the atoms' charges, and gives any maximum of the density on a bond between two like atoms of a non-metal or metalloid to those atoms.", "The values leave out spin–orbit coupling.", "The remaining notes are on the crystal's structure and ground state.", "The gap in r²SCAN is typically 20 to 30% too narrow, by our tests."], "values": {"mean_charges_e": {"Li": 0.89, "Sb": 1.69, "O": -1.53}, "charges_of_unlike_sites_e": {"O1": -1.66, "O2": -1.5, "O3": -1.48}, "mean_basin_volumes_Å3": {"Li": 3.2, "Sb": 21.4, "O": 18.5}}, "structure": {"cell": {"a": 5.016, "b": 5.92, "c": 7.692, "beta": 102.85}, "sites": [["Li", "2e", 0.171, 0.25, 0.2158], ["Li", "4f", 0.2601, 0.0118, 0.5347], ["Li", "4f", 0.3287, 0.5183, 0.8909], ["Sb", "2e", 0.8298, 0.25, 0.7837], ["O", "2e", 0.3918, 0.25, 0.0491], ["O", "2e", 0.5398, 0.25, 0.5602], ["O", "4f", 0.0176, 0.5025, 0.6993]], "relaxed_in": "r²SCAN", "starting_structure": "a calculated one from the Alexandria database"}, "ground_state": {"method": "r²SCAN", "program": "our DFT code", "energy_above_hull_meV_per_atom": 72, "magnetic_order": "none"}, "run_times": {"this_property": ["Our DFT code, r²SCAN single point with Bader charges (20 atoms, 200 k-points): 10 s on 16 vCPUs (Intel Xeon)."]}}